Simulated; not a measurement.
{"formula": "RbFeNbSe3", "space_group": "P2_1/m", "property": "relaxed structure and formation energy", "method": {"name": "r²SCAN", "program": "dft", "known_error": "On compounds other than oxides and halides in our tests, it missed measured formation enthalpies by 0.06 eV per atom and volumes by 1.6% on average. Its competing phases and elements may have used any of our builds. Put on one zero, their energies agreed within 0.13 meV per atom in nine of ten, but about one magnetic run in fifty ended in another state."}, "notes": ["The hull is built from a list of measured and predicted phases of these elements, in the same method. Most of those were relaxed by a learned potential and then loosely by DFT, which in a few left the potential's cell as it was.", "In our tests the cohesive energies of 22 transition metals missed by 0.4 eV per atom on average, and a compound carries its elements' errors in proportion.", "A label such as Se1 counts that element's sites, in the structure's order.", "Our list of phases has no other structure of this formula, so none was compared.", "Its gap is called direct or indirect in the zone of the magnetic cell, which is twice as large as the crystal's primitive cell and folds its bands.", "r²SCAN's large moments can open a gap in a chalcogenide or pnictide of Fe, Co or Ni that is really a metal, as FeSe is, though a real gap may also be over twice as wide.", "r²SCAN can choose the wrong magnetic order, or give one to a crystal that really has none.", "r²SCAN puts the magnetic metals Cr, Fe and Co too low in energy beside many of their compounds, so this crystal's energy above the hull may be too high."], "caution": "Some of these results are doubtful; see the notes after them.", "structure": {"cell": {"a": 8.971, "b": 3.721, "c": 9.904, "beta": 116.37}, "sites": [["Rb", "2e", 0.0078, 0.25, 0.2574], ["Fe", "2e", 0.52, 0.25, 0.6043], ["Nb", "2e", 0.4735, 0.25, 0.1776], ["Se", "2e", 0.3398, 0.25, 0.8695], ["Se", "2e", 0.6874, 0.25, 0.4586], ["Se", "2e", 0.7458, 0.25, 0.8551]], "relaxed_in": "r²SCAN", "before_relaxation": {"source": "a calculated one from the Open Quantum Materials Database", "space_group": "P2_1/m", "cell": {"a": 8.888, "b": 3.664, "c": 9.916, "beta": 114.9}, "sites": [["Rb", "2e", 0.0042, 0.25, 0.2678], ["Fe", "2e", 0.5204, 0.25, 0.6037], ["Nb", "2e", 0.4715, 0.25, 0.1803], ["Se", "2e", 0.3402, 0.25, 0.8755], ["Se", "2e", 0.6852, 0.25, 0.455], ["Se", "2e", 0.7487, 0.25, 0.8478]]}}, "values": {"formation_energy_eV_per_atom": -0.989, "energy_above_hull_meV_per_atom": 40, "cohesive_energy_eV_per_atom": 4.23, "band_gap_eV": 0.28, "gap_is_direct": false, "least_direct_gap_eV": 0.47, "density_g_per_cm3": 5.28, "volume_Å3_per_atom": 24.68, "magnetic_order": "antiferromagnetic", "kind_of_order_is_decided_in_this_method": false, "net_moment_μB_per_formula_unit": 0.0, "dimensions_of_bonding": 3, "is_polar": false, "nearest_neighbours_Å": {"Fe–Se": 2.41, "Nb–Se": 2.59, "Rb–Se": 3.36}, "neighbours": {"Rb": "8 Se (7 at 3.36 to 3.62 and 1 at 4.16 Å) and 2 Rb at 3.72 Å", "Fe": "4 Se (1 at 2.41, 1 at 2.50 and 2 at 2.51 Å), 2 Fe at 2.68 Å and 2 Nb at 2.83 Å [FeSe₄ tetrahedron, angles 96 to 117°]", "Nb": "6 Se at 2.59 to 2.74 Å and 2 Fe at 2.83 Å [NbSe₆ octahedron, angles 79 to 107°]", "Se1": "3 Nb (2 at 2.68 and 1 at 2.74 Å) and 2 Rb at 3.36 Å", "Se2": "3 Fe (1 at 2.50 and 2 at 2.51 Å), 1 Nb at 2.59 Å and 3 Rb (2 at 3.47 and 1 at 4.16 Å)", "Se3": "1 Fe at 2.41 Å, 2 Nb at 2.62 Å and 3 Rb (2 at 3.43 and 1 at 3.62 Å)"}, "shortest_distances_of_other_pairs_Å": {"Nb–Nb": 3.72}, "lowest_mixture_of_other_formulas": [{"formula": "RbNb2Se4", "space_group": "Pbcm", "share_of_atoms": 0.53, "formation_energy_eV_per_atom": -1.216, "structure_is_by_analogy": true}, {"formula": "RbFe2Se3", "space_group": "Cmcm", "share_of_atoms": 0.273, "formation_energy_eV_per_atom": -0.806, "structure_is_from": "the Materials Project"}, {"formula": "Rb3NbSe4", "space_group": "Pnma", "share_of_atoms": 0.121, "formation_energy_eV_per_atom": -1.357, "structure_is_by_analogy": true}, {"formula": "Fe", "share_of_atoms": 0.076}], "energy_above_that_mixture_meV_per_atom": 40}, "notes_on_the_results": {"notes": ["DFT reaches this structure both by itself and after a learned potential has taken the relaxation's first steps. No distortion of lower symmetry was looked for, except any that an order of spins or orbitals brings, so the crystal may be unstable against one.", "Through its 4 Se, Fe shares edges with 2 Fe and 2 Nb, and corners with 2 Fe (Fe–Se–Fe 96°) and 1 Nb. Through its 6 Se, Nb shares edges with 2 Fe and 4 Nb, and a corner with 1 Fe. That count leaves out Rb.", "The formation energy is relative to bcc Rb, ferromagnetic bcc Fe, bcc Nb and trigonal Se.", "The magnetic order is undecided, since the lowest states are too close to rank with confidence.", "The gap depends on the order: in r²SCAN and on the same k-points, another state, with a net moment of 2.0 μB per formula unit, has a gap that is 0.13 eV narrower."]}, "run_times": {"relaxation_and_ground_state": ["The learned potential PET-OMat, first guess at the structure, which DFT may not use (12 atoms): 8 s on 4 vCPUs (AMD EPYC).", "r²SCAN single point, 3 runs (12 atoms, spin-polarised): from 79 s to 91 s (both of those: 40 k-points) on 4 vCPUs (Intel Xeon), summing to 4.2 min.", "r²SCAN relaxation, 2 runs (12 atoms, spin-polarised): 18 s (40 k-points, 4 steps) and 64 s (140 k-points, 6 steps) on 16 vCPUs (Intel Xeon).", "r²SCAN single point, 17 runs (spin-polarised): from 10 s (24 atoms, 36 k-points, light settings) to 87 s (48 atoms, 18 k-points, light settings) on 16 vCPUs, summing to 7.9 min.", "r²SCAN single point, 6 runs (12 atoms, light settings): from 25 s (72 k-points) to 69 s (72 k-points, spin-polarised) on 4 vCPUs (Intel Xeon), summing to 4.6 min.", "r²SCAN single point with band energies, 3 runs (24 atoms, 72 k-points, spin-polarised): from 32 s (bands at 30 k-points) to 81 s (bands at 53 k-points) on 16 vCPUs, summing to 3.0 min.", "Together these used 3.9 vCPU-hours."]}}